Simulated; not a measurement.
{"title": "H₂(g) + C₂H₅* → H* + C₂H₆(g), at a surface In atom on otherwise H-covered InN(0001)", "sort": "exchange with a surface group", "process": "epitaxy on InN from the vapour, or its doping, pretreatment or contamination", "equation": "H₂(g) + C₂H₅* → H* + C₂H₆(g)", "surface": "H-covered InN(0001): the face that ends in In. Three top atoms in four bear H, except at the reacting site. The site is two neighbouring top atoms (In and In), of which the first bears C₂H₅ and the second H. The step takes place at the first of those two atoms. In the equation, * marks a group on the surface.", "molecules": ["hydrogen"], "series": [{"series": "exchange with a surface group, as the crystal changes (reaction: H₂(g) + C₂H₅* → H* + C₂H₆(g); face: (0001); cover of the other sites: H; other atom's group: H)", "what_changes": "the crystal", "here": "InN, at a surface In atom, with one top atom in four uncovered"}, {"series": "exchange with a surface group, as the reaction changes (crystal: InN; face: (0001); cover of the other sites: H; other atom's group: H; at a surface In atom, with one top atom in four uncovered)", "what_changes": "the reaction", "here": "H₂(g) + C₂H₅* → H* + C₂H₆(g)"}], "method": {"slab": "The slab has 8 atomic layers, and was built at the bulk's r²SCAN+rVV10 lattice constants. Its lowest two layers are held, as is the underside's ending of H on three dangling bonds in four and BF₃ on the fourth. The top's reconstruction and cover were chosen, and weren't tested against others. For this record DFT relaxed all but the 45 held atoms of the slab's 132 (In₄₈B₃C₂H₂₂N₄₈F₉), in a periodic cell of 12.25 by 12.25 Å at 120° (1.30 nm²) that is 27.5 Å high.", "dft": "Plane-wave PAW DFT in our DFT code, with a cutoff of 570 eV (around which the plane waves fade out), a 2×2 mesh of k-points shifted from Γ by 0.5 and 0.5 of a step, Gaussian smearing of 0.02 eV and a dipole correction. Each gas is one molecule in a box, at the same cutoff. Structures were converged on r²SCAN+rVV10's own forces, to 0.03 eV/Å unless a doubt says otherwise, by our optimiser, in which a learned potential only chooses the next point. Each energy is then a single point with a search for lower electronic states, magnetic ones included. The values in HSE06-D3(BJ), rev-vdW-DF2, RPBE and ωB97M-V are such single points on r²SCAN+rVV10's structures, and not those methods' own minima or saddles. RPBE has no dispersion term, so can put a state that dispersion binds, as it does a large adsorbed molecule, far too high.", "search": "Paths were searched with the potential PET-MAD (PET-MAD-S 1.6, learned from r²SCAN without spin), with D3(BJ) added. From 1 choice of reacting atoms it relaxed 112 poses with the bonds half made, tried to climb from 16 of them to saddles, and drove the bonds from 10 other starts, and found 26 paths, repeats included. 3 of the lowest paths were then tried in DFT. The record gives one that runs downhill from the gas if there is one, and otherwise the lowest, preferring those without side reactions. Each saddle has a negative curvature in DFT, and was followed down on both sides. A lower path, or another reaction altogether, may exist. Any barrier between the gas and the path's start wasn't searched for in DFT.", "zero_point_terms": "They are harmonic, from the vibrations of 13 atoms at and around the reacting bonds, with all the others held. Each is for r²SCAN+rVV10's own states, and needn't suit a method whose value is between others.", "warnings": "The optimiser's points go through the program's interface for dynamics, which can warn of a trajectory's energy whenever the search jumps to an unrelated structure. A real change of electronic state at a given structure shows against its single point, and is then listed as a doubt."}, "known_errors": ["This sort of step hasn't been checked against measurements. Where 17 of our saddles' energies from the gas were set against experiments, mostly for small molecules on silicon and metals, r²SCAN+rVV10 was off by 0.38 eV on average (70% of their mean size), and too low in 16. On the same structures the error was 0.30 eV (55%) in rev-vdW-DF2, 0.28 eV (51%) in RPBE.", "In 94 random steps of this kind, a second search with two to four times the tries found a path more than 0.1 eV lower, or one with no barrier, in 6, where barriers averaged 1.0 eV. Six slower ones hadn't ended, and neither search can find a mechanism that wasn't among its routes.", "On our structures, mostly of non-metals, VASP's single points repeated 133 of r²SCAN+rVV10's barriers to 0.008 eV on average (1% of their mean size), and 159 reaction energies to 0.012 eV (1%). A finer k-mesh moved such values by under 0.01 eV on average (under 1%), and by 0.17 eV at most.", "Energies are electronic ones, extrapolated to no smearing, with no zero-point, thermal or entropy terms and no spin–orbit coupling. They hold for this slab and coverage, and the slab's size wasn't varied for this case."], "reacting_bonds": {"site_and_mechanism": "the molecule's H atom bonds to the surface group's C atom, and the rest of the molecule stays on the surface", "bonds_to_form": ["H134–C126"], "bonds_to_break": ["H133–H134", "In6–C126"], "pairs_that_the_search_drew_together": ["H133–In6"]}, "outcome": "One saddle was found on the path.", "values": [{"quantity": "barrier", "definition": "The energy of the saddle less that of the adsorbed complex. The path itself starts 0.15 eV above the latter, and no barrier between those two was calculated.", "eV": {"r²SCAN+rVV10": 0.98, "HSE06-D3(BJ)": 1.01, "rev-vdW-DF2": 0.99, "RPBE": 0.98, "ωB97M-V": 1.25}, "agreement": "The slab's 4 methods with dispersion span 0.27 eV, or 28% of r²SCAN+rVV10's value.", "zero_point_term_to_add_eV": {"r²SCAN+rVV10": 0.01}}, {"quantity": "saddle's energy from the gas", "definition": "The energy of the saddle less that of the reactants apart. It's negative where the saddle lies below the gas's level.", "eV": {"r²SCAN+rVV10": 0.8, "HSE06-D3(BJ)": 0.81, "rev-vdW-DF2": 0.86, "RPBE": 1.01, "ωB97M-V": 1.03}, "agreement": "The slab's 4 methods with dispersion agree on the sign, and span 0.23 eV, or 29% of r²SCAN+rVV10's value. RPBE, without dispersion, has the same sign as r²SCAN+rVV10.", "zero_point_term_to_add_eV": {"r²SCAN+rVV10": 0.08}}, {"quantity": "reverse barrier", "definition": "The energy of the saddle less that of the path's end.", "eV": {"r²SCAN+rVV10": 1.4, "HSE06-D3(BJ)": 1.46, "rev-vdW-DF2": 1.36, "RPBE": 1.51, "ωB97M-V": 1.68}, "agreement": "The slab's 4 methods with dispersion span 0.32 eV, or 23% of r²SCAN+rVV10's value.", "zero_point_term_to_add_eV": {"r²SCAN+rVV10": -0.11}}, {"quantity": "adsorption energy", "definition": "The energy of the adsorbed complex less that of the reactants apart. It's negative where the gas binds, before it reacts. Only places near the reacting sites were searched.", "eV": {"r²SCAN+rVV10": -0.18, "HSE06-D3(BJ)": -0.2, "rev-vdW-DF2": -0.13, "RPBE": 0.02, "ωB97M-V": -0.22}, "agreement": "The slab's 4 methods with dispersion agree on the sign, and span 0.09 eV, or 50% of r²SCAN+rVV10's value.", "zero_point_term_to_add_eV": {"r²SCAN+rVV10": 0.07}}, {"quantity": "reaction energy", "definition": "The energy of the products apart less that of the reactants apart. It's negative where the step releases energy. The surface after was relaxed from this path's end, and may not be in its lowest form.", "eV": {"r²SCAN+rVV10": -0.16, "HSE06-D3(BJ)": -0.16, "rev-vdW-DF2": -0.17, "RPBE": -0.64, "ωB97M-V": -0.15}, "agreement": "The slab's 4 methods with dispersion agree on the sign, and span 0.02 eV, or 13% of r²SCAN+rVV10's value. RPBE, without dispersion, has the same sign as r²SCAN+rVV10.", "zero_point_term_to_add_eV": {"r²SCAN+rVV10": 0.17}}, {"quantity": "reaction energy to the lowest product found", "definition": "The same equation's energy, to the lowest product of a separate search over sites and conformers, which a learned potential proposed and DFT relaxed. No path to that product was calculated. This case's series take this value. In it In6 is bonded to H133, N17, N16 and N20; H133 is bonded to In6.", "eV": {"r²SCAN+rVV10": -0.25, "HSE06-D3(BJ)": -0.26, "rev-vdW-DF2": -0.25, "RPBE": -0.73, "ωB97M-V": -0.24}, "agreement": "The slab's 4 methods with dispersion agree on the sign, and span 0.02 eV, or 8% of r²SCAN+rVV10's value. RPBE, without dispersion, has the same sign as r²SCAN+rVV10."}, {"quantity": "reaction energy before anything leaves", "definition": "The energy of the path's end less that of the reactants apart.", "eV": {"r²SCAN+rVV10": -0.61, "HSE06-D3(BJ)": -0.65, "rev-vdW-DF2": -0.51, "RPBE": -0.51, "ωB97M-V": -0.64}, "agreement": "The slab's 4 methods with dispersion agree on the sign, and span 0.14 eV, or 23% of r²SCAN+rVV10's value. RPBE, without dispersion, has the same sign as r²SCAN+rVV10.", "zero_point_term_to_add_eV": {"r²SCAN+rVV10": 0.2}}, {"quantity": "desorption energy of what leaves", "definition": "The energy of the products apart less that of the path's end. It includes the surface's relaxation afterwards, and no barrier to it was searched for.", "eV": {"r²SCAN+rVV10": 0.45, "HSE06-D3(BJ)": 0.49, "rev-vdW-DF2": 0.34, "RPBE": -0.13, "ωB97M-V": 0.5}, "agreement": "The slab's 4 methods with dispersion agree on the sign, and span 0.16 eV, or 36% of r²SCAN+rVV10's value. RPBE, without dispersion, has the opposite sign to r²SCAN+rVV10.", "zero_point_term_to_add_eV": {"r²SCAN+rVV10": -0.03}}], "rate_constants": {"about": "log₁₀ of rates in s⁻¹ over one saddle at one site, by harmonic transition-state theory. Each takes its method's energies, and r²SCAN+rVV10's quantum vibrations of the atoms that the zero-point terms cover, with those under 50 cm⁻¹ raised to that. The spread is that of the methods with dispersion. It isn't the whole error, since tunnelling, other paths, anharmonic motion and the other atoms' entropy are left out. None is given where a barrier is too low for the theory, or from a molecule that the method binds by under 3kT. They haven't been checked against measurements, and aren't rates of growth or etching.", "tables": [{"of": "From the gas over the saddle. It's for a free site and an ideal gas at 1 Torr, and holds while adsorbed molecules mostly desorb again. None is given where they would mostly fill the site.", "rates": [{"celsius": 400, "log10_per_second": {"r²SCAN+rVV10": -2.5, "HSE06-D3(BJ)": -2.6, "rev-vdW-DF2": -3.0, "RPBE": -4.1, "ωB97M-V": -4.3}, "spread_in_decades": 1.8}, {"celsius": 550, "log10_per_second": {"r²SCAN+rVV10": -1.4, "HSE06-D3(BJ)": -1.5, "rev-vdW-DF2": -1.8, "RPBE": -2.7, "ωB97M-V": -2.9}, "spread_in_decades": 1.5}, {"celsius": 700, "log10_per_second": {"r²SCAN+rVV10": -0.6, "HSE06-D3(BJ)": -0.7, "rev-vdW-DF2": -0.9, "RPBE": -1.7, "ωB97M-V": -1.9}, "spread_in_decades": 1.3}]}, {"of": "Backwards from the path's end over the saddle. The molecule can desorb instead, so this doesn't rank gases by how readily they react.", "rates": [{"celsius": 400, "log10_per_second": {"r²SCAN+rVV10": 1.9, "HSE06-D3(BJ)": 1.5, "rev-vdW-DF2": 2.2, "RPBE": null, "ωB97M-V": -0.2}, "spread_in_decades": 2.4}, {"celsius": 550, "log10_per_second": {"r²SCAN+rVV10": 3.6, "HSE06-D3(BJ)": 3.3, "rev-vdW-DF2": 3.9, "RPBE": null, "ωB97M-V": 2.0}, "spread_in_decades": 1.9}, {"celsius": 700, "log10_per_second": {"r²SCAN+rVV10": 4.9, "HSE06-D3(BJ)": 4.6, "rev-vdW-DF2": 5.1, "RPBE": null, "ωB97M-V": 3.4}, "spread_in_decades": 1.7}]}]}, "states": {"about": "All of these are r²SCAN+rVV10's, unless a key names another method. An atom's number is its place in the cell, and a bonded neighbour is any atom within about 1.3 times the sum of the covalent radii, which at a saddle can be a mere contact. Energies count from the surface before the step, with any arriving gas far away. An imaginary wavenumber is from DFT's curvature along a direction that the optimiser's model gave, so its size is a lower limit. Stiff vibrations are the harmonic ones above 1300 cm⁻¹, of the atoms around the reacting bonds alone. A slab's gap and edges are those of the whole thin slab at its k-points, surface states and underside included, so they aren't the material's own. Those points omit Γ, so they can overstate even the slab's gap, and serve only to compare states. Where a molecule has no bound empty level, its LUMO is a state of its box. The dipole is the whole cell's, and is positive where its positive end is on top.", "in_order": [{"state": "the surface before the step", "is": "a minimum", "lengths_Å": {"In6–C126": 2.2}, "bonded_neighbours_Å": {"In6": "C126 2.20, N17 2.20, N20 2.20, N16 2.21", "C126": "H131 1.09, H132 1.09, C127 1.53, In6 2.20"}, "bader_charges_e": {"In6": 1.42, "C126": -0.31}, "gap_eV": {"r²SCAN+rVV10": 1.36, "HSE06-D3(BJ)": 1.98}, "band_edges_from_the_vacuum_eV": {"r²SCAN+rVV10": {"highest_filled": -6.34, "lowest_empty": -4.98}, "HSE06-D3(BJ)": {"highest_filled": -6.8, "lowest_empty": -4.82}}, "dipole_e_Å": 0.97}, {"state": "the arriving gas", "is": "a molecule of H₂", "lengths_Å": {"H133–H134": 0.74}, "stiff_vibrations_per_cm": [4431], "bonded_neighbours_Å": {"H133": "H134 0.74", "H134": "H133 0.74"}, "bader_charges_e": {"H133": 0.0, "H134": 0.0}, "homo_lumo_gap_eV": {"r²SCAN+rVV10": 10.91, "HSE06-D3(BJ)": 11.49}}, {"state": "the adsorbed complex", "is": "a minimum off the path, the lowest that was found with the gas whole, which may lie at another site", "energy_eV": -0.18, "lengths_Å": {"H133–H134": 0.75, "H134–In10": 2.64, "H133–In10": 2.64}, "bonded_neighbours_Å": {"In10": "N22 2.11, N24 2.11, N20 2.11", "H133": "H134 0.75", "H134": "H133 0.75"}, "bader_charges_e": {"In10": 1.48, "H133": 0.01, "H134": 0.0, "sum over the atoms from the gas": 0.01}, "gap_eV": {"r²SCAN+rVV10": 1.37, "HSE06-D3(BJ)": 1.99}, "dipole_e_Å": 1.04}, {"state": "the path's start", "is": "a minimum", "energy_eV": -0.03, "lengths_Å": {"H134–C126": 3.76, "H133–H134": 0.75, "In6–C126": 2.19, "H133–In6": 4.68}}, {"state": "the saddle", "is": "a saddle", "energy_eV": 0.8, "lengths_Å": {"H134–C126": 1.55, "H133–H134": 0.95, "In6–C126": 2.37, "H133–In6": 3.04}, "angles_deg": {"H133–H134–C126": 158, "In6–C126–H134": 70}, "imaginary_wavenumber_per_cm": 865, "bonded_neighbours_Å": {"In6": "N20 2.15, N17 2.15, N16 2.18, C126 2.37", "C126": "H132 1.09, H131 1.11, C127 1.52, In6 2.37", "H133": "H134 0.95, In10 1.98", "H134": "H133 0.95"}, "bader_charges_e": {"In6": 1.5, "C126": -0.37, "H133": -0.32, "H134": 0.2}, "gap_eV": {"r²SCAN+rVV10": 1.36, "HSE06-D3(BJ)": 1.99}, "dipole_e_Å": 1.03, "other_bonds_since_the_reactants": "In10–H133 formed"}, {"state": "the path's end", "is": "a minimum", "energy_eV": -0.61, "lengths_Å": {"H134–C126": 1.1, "H133–H134": 2.61, "In6–C126": 2.93, "H133–In6": 4.07}, "bonded_neighbours_Å": {"In6": "N20 2.10, N17 2.11, N16 2.13", "C126": "H132 1.09, H131 1.10, H134 1.10, C127 1.52", "H133": "In10 1.73", "H134": "C126 1.10"}, "bader_charges_e": {"In6": 1.51, "C126": 0.01, "H133": -0.35, "H134": -0.05}, "gap_eV": {"r²SCAN+rVV10": 1.37, "HSE06-D3(BJ)": 1.99}, "dipole_e_Å": 1.01, "other_bonds_since_the_reactants": "In10–H133 formed"}, {"state": "the surface after the step", "is": "a minimum", "lengths_Å": {"H133–In6": 4.09}, "stiff_vibrations_per_cm": [1769], "bonded_neighbours_Å": {"In6": "N20 2.09, N17 2.10, N16 2.12", "H133": "In10 1.73"}, "bader_charges_e": {"In6": 1.47, "H133": -0.34}, "gap_eV": {"r²SCAN+rVV10": 1.36, "HSE06-D3(BJ)": 1.98}, "band_edges_from_the_vacuum_eV": {"r²SCAN+rVV10": {"highest_filled": -6.62, "lowest_empty": -5.26}, "HSE06-D3(BJ)": {"highest_filled": -7.07, "lowest_empty": -5.08}}, "dipole_e_Å": 0.76, "other_bonds_since_the_reactants": "In10–H133 formed"}, {"state": "the leaving gas", "is": "a molecule of C₂H₆", "lengths_Å": {"H134–C126": 1.09}, "bonded_neighbours_Å": {"C126": "H134 1.09, H131 1.09, H132 1.09, C127 1.52", "H134": "C126 1.09"}, "bader_charges_e": {"C126": 0.06, "H134": -0.02}, "homo_lumo_gap_eV": {"r²SCAN+rVV10": 8.37, "HSE06-D3(BJ)": 8.77}}]}, "structures": {"about": "Positions in Å of the reacting groups and the atoms that hold them, with the vacuum along +z. The slab is periodic in its plane, so two bonded atoms may be printed a cell apart. The minima and saddles are r²SCAN+rVV10's.", "the path's start": "In6 4.06 3.53 17.44; In10 4.08 7.08 16.92; N16 5.13 1.80 16.56; N17 2.04 3.54 16.59; N20 5.12 5.27 16.58; C126 4.29 3.25 19.61; C127 3.28 3.91 20.54; H128 3.51 3.68 21.58; H129 3.28 5.00 20.44; H130 2.26 3.57 20.35; H131 4.27 2.16 19.74; H132 5.31 3.57 19.82; H133 4.17 7.75 19.48; H134 4.29 7.01 19.55", "the saddle": "In6 4.08 3.61 17.26; In10 4.08 7.03 17.15; N16 5.11 1.81 16.60; N17 2.03 3.55 16.58; N20 5.16 5.30 16.48; C126 4.24 3.81 19.61; C127 3.14 3.97 20.65; H128 3.43 3.50 21.60; H129 2.93 5.03 20.85; H130 2.21 3.51 20.33; H131 4.43 2.73 19.47; H132 5.21 4.19 19.95; H133 3.96 6.15 18.92; H134 4.04 5.21 18.97", "the path's end": "In6 4.08 3.57 16.95; In10 4.07 7.10 17.40; N16 5.14 1.77 16.56; N17 2.01 3.54 16.55; N20 5.13 5.34 16.56; C126 4.07 3.56 19.88; C127 3.15 3.55 21.09; H128 3.43 2.75 21.78; H129 3.21 4.50 21.62; H130 2.11 3.40 20.79; H131 3.98 2.61 19.33; H132 5.13 3.68 20.14; H133 4.10 7.01 19.13; H134 3.81 4.42 19.24"}, "run_times": ["relaxations with the learned potential PET-MAD and D3(BJ) (132 atoms): 38 s on 8 vCPUs (AMD EPYC).", "search for the step's paths with the learned potential PET-MAD and D3(BJ), 2 runs (134 atoms): 1,242 to 1,738 s each on 16 vCPUs (AMD EPYC).", "r²SCAN+rVV10 relaxation in our DFT code, with the learned potential PET-MAD choosing the steps, 7 runs (126 to 134 atoms): 81 to 267 s each on 16 vCPUs (AMD EPYC, Intel Xeon).", "r²SCAN+rVV10 single point in our DFT code, with a search for lower electronic states, 10 runs (126 to 134 atoms): 166 to 525 s each on 16 vCPUs (AMD EPYC, Intel Xeon).", "r²SCAN+rVV10 relaxation of a molecule in our DFT code, with the learned potential PET-MAD choosing the steps, 2 runs (2 to 8 atoms): 27 to 30 s each on 8 vCPUs (AMD EPYC).", "r²SCAN+rVV10 single point of a molecule in our DFT code, with a search for lower electronic states, 2 runs (2 to 8 atoms): 32 to 33 s each on 8 vCPUs (AMD EPYC).", "r²SCAN+rVV10 search for saddles and their ends in our DFT code, with the learned potential PET-MAD choosing the steps (134 atoms): 2,931 s on 16 vCPUs (Intel Xeon).", "search for the lowest product with the learned potential PET-MAD and D3(BJ), 2 runs (134 atoms): 138 to 161 s each on 16 vCPUs (Intel Xeon).", "rev-vdW-DF2 single point in our DFT code, with a search for lower electronic states, 2 runs (126 to 132 atoms): 129 to 257 s each on 16 vCPUs (AMD EPYC, Intel Xeon).", "RPBE single point in our DFT code, with a search for lower electronic states, 2 runs (126 to 132 atoms): 128 to 202 s each on 16 vCPUs (AMD EPYC, AMD EPYC 9755).", "HSE06-D3(BJ) single point in our DFT code, with a search for lower electronic states, 2 runs (126 to 132 atoms): 30 to 31 s each on one H100.", "ωB97M-V single point in our DFT code, with a search for lower electronic states, 2 runs (126 to 132 atoms): 78 to 85 s each on one H100.", "rev-vdW-DF2 single point of a molecule in our DFT code, with a search for lower electronic states, 2 runs (2 to 8 atoms): 13 to 51 s each on 8 vCPUs (Intel Xeon).", "RPBE single point of a molecule in our DFT code, with a search for lower electronic states, 2 runs (2 to 8 atoms): 8 to 9 s each on 8 vCPUs (AMD EPYC 9755, Intel Xeon).", "HSE06-D3(BJ) single point of a molecule in our DFT code, with a search for lower electronic states, 2 runs (2 to 8 atoms): 13 to 18 s each on 8 vCPUs (AMD EPYC, AMD EPYC 9755).", "ωB97M-V single point of a molecule in our DFT code, with a search for lower electronic states, 2 runs (2 to 8 atoms): 52 to 63 s each on 8 vCPUs (AMD EPYC, AMD EPYC 9755).", "rev-vdW-DF2 single points on 4 structures in our DFT code, with a search for lower electronic states (134 atoms): 531 s on 16 vCPUs (AMD EPYC).", "RPBE single points on 4 structures in our DFT code, with a search for lower electronic states (134 atoms): 849 s on 16 vCPUs (Intel Xeon).", "HSE06-D3(BJ) single points on 4 structures in our DFT code, with a search for lower electronic states (134 atoms): 7,121 s on 16 vCPUs (Intel Xeon).", "ωB97M-V single points on 4 structures in our DFT code, with a search for lower electronic states (134 atoms): 357 s on one H100.", "r²SCAN+rVV10 force constants by finite differences in our DFT code, 5 runs (126 to 134 atoms): 569 to 5,837 s each on 16 vCPUs (AMD EPYC, Intel Xeon).", "r²SCAN+rVV10 force constants by finite differences in our DFT code, 2 runs (2 to 8 atoms): 34 to 214 s each on 8 vCPUs (AMD EPYC, AMD EPYC 9755)."]}